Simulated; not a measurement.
{"formula": "Ti2MnRh5", "space_group": "Pbam", "property": "altermagnetism and spin splitting", "method": {"name": "r²SCAN", "program": "dft", "known_error": "Its classing of a given order agreed with a second analysis for all 137 antiferromagnets in our tests, so it is as sure as the calculated order and structure."}, "notes": ["In the calculated order, spins are opposed in all of the Mn–Mn pairs at 3.95 Å and in none at 5.36 Å. The real crystal's pattern can be another.", "The remaining notes are on the crystal's structure and ground state.", "r²SCAN can give a metal moments that are too large, or that the real one lacks, and can choose the wrong order."], "structure": {"cell": {"a": 5.358, "b": 10.629, "c": 3.946}, "sites": [["Ti", "4g", 0.1944, 0.3622, 0], ["Mn", "2b", 0, 0, 0.5], ["Rh", "2d", 0, 0.5, 0.5], ["Rh", "4g", 0.2086, 0.1153, 0], ["Rh", "4h", 0.0538, 0.754, 0.5]], "relaxed_in": "r²SCAN", "starting_structure": "a calculated one from the Alexandria database"}, "values": {"is_altermagnet": false, "largest_spin_moment_within_a_sphere_μB": 3.66, "best_other_order_less_best_altermagnet_meV_per_magnetic_atom": -35}, "ground_state": {"method": "r²SCAN", "program": "dft", "energy_above_hull_meV_per_atom": 21, "magnetic_order": "antiferromagnetic"}, "notes_on_the_results": {"notes": ["It isn't an altermagnet, since a translation takes one spin's atoms to the other's, which makes the two spins' bands the same at every k-point. Of the orders that were searched, the best altermagnet lies 35 meV per Mn higher. That compares the best order of each sort on the structure and k-points of the search's rougher runs, and so leaves out what each gains by relaxing."]}}